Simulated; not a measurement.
{"formula": "La6SnSe3S2", "space_group": "C2/m", "property": "plasma frequency and Fermi velocity", "method": {"name": "r²SCAN+rVV10", "program": "The DFT code and BoltzTraP2 26.3.1", "known_error": "In our tests on 28 metals, its plasma frequencies missed the measured ones by 13% in the median and were mostly too high, most of all in the magnets Fe and FeSn, at 1.7 and 2.6 times the measured."}, "notes": ["The sums over the Fermi surface are at 300 K, without spin–orbit coupling. The plasma frequency is Drude's, unscreened. All electrons are taken to have one mean free path λ, which isn't calculated. Correlations that make electrons heavier are left out."], "caution": "Some of these results are doubtful; see the notes after them.", "structure": {"cell": {"a": 18.842, "b": 4.322, "c": 8.629, "beta": 103.59}, "sites": [["La", "4i", 0.1697, 0, 0.0956], ["La", "4i", 0.1704, 0, 0.5755], ["La", "4i", 0.4954, 0, 0.7405], ["Sn", "2a", 0, 0, 0], ["Se", "2c", 0, 0, 0.5], ["Se", "4i", 0.3355, 0, 0.1691], ["S", "4i", 0.3313, 0, 0.6637]], "relaxed_in": "r²SCAN+rVV10", "starting_structure": "a calculated one from the Alexandria database"}, "values": {"plasma_frequency_eV": 3.13, "rms_fermi_velocity_1e5_m_per_s": 4.83, "resistivity_times_mean_free_path_1e-16_ohm_m2": 25.7, "lowest_plasma_frequency_eV": 2.79, "highest_plasma_frequency_eV": 3.48, "resistivity_times_mean_free_path_along_best_axis_1e-16_ohm_m2": 21.1, "resistivity_times_mean_free_path_along_worst_axis_1e-16_ohm_m2": 30.7}, "ground_state": {"method": "r²SCAN+rVV10", "program": "dft", "energy_above_hull_meV_per_atom": 37, "magnetic_order": "none"}, "notes_on_the_results": {"notes": ["The plasma frequency is 3.48 eV along b, 3.09 at 11° from the normal to the bc plane and 2.79 at 11° from c, with a root mean square of 3.13. On their own k-mesh, these sums have 0.46 states per eV and atom at the Fermi level.", "The resistivity times λ is 21.1 × 10⁻¹⁶ Ω m² along b, 27.0 at 4° from the normal to the bc plane and 30.7 at 4° from c, with a harmonic mean of 25.7.", "A check of the slopes at some points suggests that the interpolation makes the plasma frequency about 3% too low."]}, "run_times": {"this_property": ["r²SCAN+rVV10 single point with band energies, 19 runs (12 atoms, 135 k-points): from 18 s (bands at 69 k-points) to 1.9 min (bands at 1,490 k-points) on 16 vCPUs, summing to 20 min.", "BoltzTraP2, band interpolation and Boltzmann transport, 4 runs (12 atoms, 6 bands): from 3 s (69 irreducible k-points) to 7 s (1,171 irreducible k-points) on 4 vCPUs, summing to 16 s.", "BoltzTraP2, band interpolation and Boltzmann transport, 2 runs (12 atoms, 6 bands): 30 s (3,692 irreducible k-points) and 5.0 min (10,432 irreducible k-points) on 32 vCPUs.", "Together these used 8.2 vCPU-hours."]}}